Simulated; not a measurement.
{"formula": "NiRuAl2", "space_group": "P4/mmm", "property": "orbital make-up of the electronic states", "method": {"name": "r²SCAN, with Löwdin's projections of the states", "program": "our DFT code", "known_error": "In our tests on 61 crystals, our DFT code and VASP agreed within 0.05 eV on a centre and 1 point on a share nine times in ten, but another choice of orbitals often changes a share by 10 to 60% of itself, and typically moves a centre by 0.1 eV, or by 0.3 for an early metal's d and 0.7 for a metal's p."}, "notes": ["Our DFT code projects the states on free atoms' orbitals, made orthogonal by Löwdin's method, and our own script averages over energy, so counts and shares are approximate.", "A shell's centre is the mean energy of the middle 80% of its filled states, over all its element's atoms, and its marks are the means around their 10% and 90% points. Its count includes its share of the bonds, so a formally empty shell has one too.", "Energies are from the Fermi level, and states are counted down to −12 eV, or −17 for Al 3p. A shell may have gaps between its marks, so its centre is a mean and needn't be a level. Weight in a distant band can pull a mark far out, and the centre too.", "Densities of states are of both spins, and are converged to about 5%, except beside narrow peaks and in dips. Those at the Fermi level are averaged over about 0.1 eV, so beside a steep edge they take in its tail.", "The rest of the states lies in shells that aren't named, such as most elements' outer s, or in no orbital, as between the atoms. Most metals' empty p shells aren't projected on, so their neighbours' counts and shares take in part of that weight."], "values": {"filled_shells": {"Ni 3d": {"electrons_per_atom": 8.9, "centre_eV": -2.15, "lower_mark_eV": -3.7, "upper_mark_eV": -1.0}, "Ru 4d": {"electrons_per_atom": 7.7, "centre_eV": -2.36, "lower_mark_eV": -5.1, "upper_mark_eV": -0.6}, "Al 3p": {"electrons_per_atom": 2.2, "centre_eV": -4.12, "lower_mark_eV": -7.8, "upper_mark_eV": -1.2}}, "states_at_the_fermi_level_per_eV_per_atom": 0.33, "mean_states_per_eV_per_atom_in_ranges_from_the_fermi_level": {"−1.5 to 0 eV": 0.89, "−0.3 to 0 eV": 0.41, "0 to 0.3 eV": 0.26, "0 to 1.5 eV": 0.27}, "shares_at_the_fermi_level_percent": {"Ru 4d": 39, "Ni 3d": 26, "Al 3p": 24, "the rest": 11}, "states_at_the_fermi_level_per_eV_per_atom_of_its_element": {"Ni 3d": 0.35, "Ru 4d": 0.51, "Al 3p": 0.16}}, "structure": {"cell": {"a": 2.978, "c": 5.678}, "sites": [["Ni", "1a", 0, 0, 0], ["Ru", "1b", 0, 0, 0.5], ["Al", "2h", 0.5, 0.5, 0.2501]], "relaxed_in": "r²SCAN", "starting_structure": "a calculated one from the Open Quantum Materials Database"}, "ground_state": {"method": "r²SCAN", "program": "our DFT code", "energy_above_hull_meV_per_atom": 39, "magnetic_order": "none"}, "notes_on_the_results": {"notes": ["Within 1.5 eV of the Fermi level the density of states, per eV and atom and averaged over about 0.1 eV, is highest (1.62) at the lower end of that range. Within 1.5 eV of the Fermi level it is lowest (0.19) at the upper end of that range.", "The remaining notes are on the crystal's structure and ground state.", "The crystal lies 39 meV per atom above another structure of this formula, one from OQMD in space group P4/mmm too but with its atoms arranged differently."]}, "run_times": {"this_property": ["Our DFT code, r²SCAN single point with density of states (4 atoms, 864 k-points, 5,808-point k-mesh for the density of states): 29 s on 4 vCPUs (Intel Xeon)."]}}